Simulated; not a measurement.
{"formula": "AgInSiSe4", "space_group": "I-4", "property": "surface energy and band edges", "of": {"face": "(1 1 0)", "terminations": ["Se, with In at 0.22 Å beneath it as cut", "Se, with AgSi at 0.22 Å beneath it as cut"]}, "method": {"name": "r²SCAN+rVV10 on a slab", "program": "dft"}, "notes": ["The cut breaks 2.3 Ag–Se (2.66 Å), 2.3 In–Se (2.61 Å) and 2.3 Si–Se (2.29 Å) bonds per nm², for the two new faces together.", "The slab's two sides differ, so its energy and stress are their means, and any pair of numbers is in the order of the terminations.", "The slab is bare and stoichiometric. A learned potential (PET-OMat) chose its cut.", "The remaining notes are on the crystal's structure and ground state.", "r²SCAN+rVV10 puts Cu's and Ag's filled d levels too high, so such a compound's gap is typically 0.6 to 1.1 eV too narrow, and can close."], "caution": "Some of these results are doubtful; see the notes after them.", "structure": {"cell": {"a": 5.755, "c": 10.716}, "sites": [["Ag", "2a", 0, 0, 0], ["In", "2c", 0, 0.5, 0.25], ["Si", "2b", 0, 0, 0.5], ["Se", "8g", 0.1952, 0.2497, 0.6287]], "relaxed_in": "r²SCAN+rVV10", "starting_structure": "a calculated one, made by putting other elements into a structure from the Materials Project or the Crystallography Open Database and relaxing it with the learned potential PET-OMat", "slab": {"atoms": 42, "thickness_A": 24.4, "surface_cell": {"a": 6.73, "b": 6.73, "gamma": 105.6}}}, "values": {"mean_surface_energy_J_per_m2": null, "ionisation_energy_eV": null, "electron_affinity_eV": null}, "ground_state": {"method": "r²SCAN+rVV10", "program": "dft", "energy_above_hull_meV_per_atom": 0, "magnetic_order": "none"}, "notes_on_the_results": {"notes": ["As cut, the slab has an electric field inside, from a polar cut or from charge that passes between its sides, and it wasn't relaxed. Another termination of this face needn't have one. Such a field tilts a slab's levels, and makes its energy depend on its thickness. So its figures are unreliable, and none is given as a value."], "on_the_method": {"known_error": "None applies, since it gives no value."}}, "run_times": {"this_property": ["The learned potential PET-OMat, first guess at the structure, which DFT may not use (7 atoms): 7 s on 4 vCPUs (Intel Xeon).", "The learned potential PET-OMat, screening and relaxations of candidate slabs, 4 runs (at most 128 atoms): from 93 s (1 face) to 4.5 min (14 faces) on 16 vCPUs, summing to 9.3 min.", "r²SCAN+rVV10 single point, 25 runs: from 12 s (14 atoms, 112 k-points) to 7.3 min (84 atoms, 45 k-points, cell with vacuum) on 16 vCPUs (AMD EPYC), summing to 45 min.", "r²SCAN+rVV10 single point, 5 runs: from 10 s (7 atoms, 54 k-points) to 31 s (14 atoms, 45 k-points) on 4 vCPUs, summing to 99 s.", "r²SCAN+rVV10 relaxation in a fixed cell, 5 runs (cell with vacuum): from 35 s (42 atoms, 4 k-points, 6 steps) to 8.0 min (84 atoms, 18 k-points, 10 steps) on 16 vCPUs (AMD EPYC), summing to 16 min.", "r²SCAN+rVV10 single point with band energies, 2 runs (cell with vacuum): 2.1 min (56 atoms, 16 k-points, bands at 20 k-points) and 12 min (84 atoms, 45 k-points, bands at 17 k-points) on 16 vCPUs (AMD EPYC).", "r²SCAN+rVV10 single point with band energies (7 atoms, 4×4×4 k-mesh, bands at 1 k-point): 7 s on 4 vCPUs (AMD EPYC).", "HSE06 single point with band energies (7 atoms, 4×4×4 k-mesh, bands at 1 k-point): 17 s on 16 vCPUs (AMD EPYC).", "HSE06 single point, 2 runs (cell with vacuum): 83 s (42 atoms, 4 k-points) and 8.0 min (56 atoms, 6 k-points) on 16 vCPUs (AMD EPYC).", "r²SCAN+rVV10 single point (7 atoms, 72 k-points): 8 s on 4 vCPUs (AMD EPYC 9R45).", "Together these used 25 vCPU-hours.", "These runs were for 6 cuts of its faces together."]}}